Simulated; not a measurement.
{"formula": "Cs2CaNb6Cl18", "space_group": "R-3", "property": "relaxed structure and formation energy", "method": {"name": "r²SCAN+rVV10", "program": "dft"}, "notes": ["A learned potential took the relaxation's first steps, and DFT finished it. No distortion of lower symmetry was looked for, except any that an order of spins or orbitals brings, so the crystal may be unstable against one.", "The hull is built from a list of measured and predicted phases of these elements, in the same method. Most of those were relaxed by a learned potential and then loosely by DFT, which in a few left the potential's cell as it was.", "In our tests the cohesive energies of 22 transition metals missed by 0.4 eV per atom on average, and a compound carries its elements' errors in proportion.", "A label such as Cl1 counts that element's sites, in the structure's order.", "The formation energy is relative to bcc Cs, fcc Ca, bcc Nb and Cl₂ molecules.", "Our list of phases has no other structure of this formula, so none was compared.", "The gap of a halide in r²SCAN+rVV10 is typically 25 to 35% too narrow, by our tests."], "values": {"formation_energy_eV_per_atom": -1.903, "energy_above_hull_meV_per_atom": 0, "cohesive_energy_eV_per_atom": 4.42, "band_gap_eV": 1.18, "gap_is_direct": false, "least_direct_gap_eV": 1.2, "density_g_per_cm3": 3.8, "volume_Å3_per_atom": 24.32, "magnetic_order": "none", "dimensions_of_bonding": 3, "is_polar": false, "nearest_neighbours_Å": {"Nb–Cl": 2.45, "Ca–Cl": 2.75, "Cs–Cl": 3.51}, "neighbours": {"Cs": "12 Cl at 3.51 to 3.59 Å [CsCl₁₂ anticuboctahedron]", "Ca": "6 Cl at 2.75 Å [CaCl₆ octahedron]", "Nb": "5 Cl at 2.45 to 2.62 Å and 4 Nb at 2.92 Å", "Cl1": "1 Nb at 2.62 Å, 1 Ca at 2.75 Å and 1 Cs at 3.51 Å", "Cl2": "2 Nb at 2.47 Å (73° apart) and 2 Cs at 3.58 and 3.59 Å", "Cl3": "2 Nb at 2.45 and 2.46 Å (73° apart) and 1 Cs at 3.57 Å"}, "lowest_mixture_of_other_formulas": [{"formula": "CsNb4Cl11", "space_group": "Pmma", "share_of_atoms": 0.83, "formation_energy_eV_per_atom": -1.75, "structure_is_from": "the Materials Project"}, {"formula": "CsCaCl3", "space_group": "Pm-3m", "share_of_atoms": 0.111, "formation_energy_eV_per_atom": -2.691, "structure_is_from": "the Materials Project"}, {"formula": "CaCl2", "space_group": "Pbca", "share_of_atoms": 0.044, "formation_energy_eV_per_atom": -2.808, "structure_is_by_analogy": true}, {"formula": "Nb", "share_of_atoms": 0.015}], "energy_above_that_mixture_meV_per_atom": -27}, "structure": {"cell": {"a": 9.372, "c": 25.891}, "sites": [["Cs", "6c", 0, 0, 0.2766], ["Ca", "3a", 0, 0, 0], ["Nb", "18f", 0.0393, 0.1965, 0.5459], ["Cl", "18f", 0.0255, 0.2506, 0.9385], ["Cl", "18f", 0.0459, 0.2321, 0.3914], ["Cl", "18f", 0.0546, 0.2508, 0.1661]], "relaxed_in": "r²SCAN+rVV10", "before_relaxation": {"source": "a guess, made by putting other elements into another crystal's structure, and relaxing or resizing it with learned potentials", "space_group": "R-3", "cell": {"a": 9.482, "c": 26.061}, "sites": [["Cs", "6c", 0, 0, 0.2754], ["Ca", "3a", 0, 0, 0], ["Nb", "18f", 0.0402, 0.1952, 0.5456], ["Cl", "18f", 0.0205, 0.2478, 0.9382], ["Cl", "18f", 0.0464, 0.2292, 0.3918], ["Cl", "18f", 0.0543, 0.2556, 0.1657]]}}, "notes_on_the_results": {"notes": ["Through its 6 Cl, Ca shares corners with 6 Nb. Through its 5 Cl, Nb shares corners with 1 Ca and 4 Nb (Nb–Cl–Nb 73°). That count leaves out Cs.", "The relaxed crystal is itself among the listed phases, one built by analogy with a form of Cs₂PbNb₆Cl₁₈.", "No lower state came from starting with parallel or opposed spins.", "The band gap is indirect, from the zone-boundary point k = (0, 0, 1.5) to a point near k = (0.29, −0.19, 0.83). At their nearest, the two edges' k-points lie 0.25 Å⁻¹ apart. The least direct gap lies at the zone-boundary point k = (0, 0, 1.5). Here k is in the reciprocal axes of the conventional cell."], "on_the_method": {"known_error": "On compounds with a large volume per atom in our tests, it missed measured formation enthalpies by 0.06 eV per atom and volumes by 1.7% on average. Its competing phases and elements may have used any of our builds. Put on one zero, their energies agreed within 0.13 meV per atom in nine of ten, but about one magnetic run in fifty ended in another state."}}, "run_times": {"relaxation_and_ground_state": ["The learned potential PET-MAD, first guess at the structure, which DFT may not use (27 atoms): 11 s on 4 vCPUs (AMD EPYC).", "r²SCAN+rVV10 single point, 3 runs (27 atoms): from 6 s (16 k-points, spin-polarised) to 14 s (16 k-points, spin-polarised, light settings) on 16 vCPUs, summing to 32 s.", "r²SCAN+rVV10 single point (27 atoms, 16 k-points, light settings): 8 s on 4 vCPUs (AMD EPYC).", "r²SCAN+rVV10 relaxation (27 atoms, 16 k-points, 6 steps): 14 s on 16 vCPUs (Intel Xeon).", "r²SCAN+rVV10 single point with band energies, 3 runs (27 atoms, 16 k-points): from 20 s (bands at 19 k-points) to 26 s (bands at 39 k-points) on 16 vCPUs (Intel Xeon), summing to 67 s.", "Together these used 31 vCPU-minutes."]}}